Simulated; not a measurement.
{"formula": "CsInSn2F8", "space_group": "P-1", "property": "orbital make-up of the electronic states", "method": {"name": "r²SCAN, with Löwdin's projections of the states", "program": "our DFT code", "known_error": "In our tests on 61 crystals, our DFT code and VASP agreed within 0.05 eV on a centre and 1 point on a share nine times in ten, but another choice of orbitals often changes a share by 10 to 60% of itself, and typically moves a centre by 0.1 eV, or by 0.3 for an early metal's d and 0.7 for a metal's p."}, "notes": ["Our DFT code projects the states on free atoms' orbitals, made orthogonal by Löwdin's method, and our own script averages over energy, so counts and shares are approximate.", "A shell's centre is the mean energy of the middle 80% of its filled states, over all its element's atoms, and its marks are the means around their 10% and 90% points. Its count includes its share of the bonds, so a formally empty shell has one too.", "What a shell has below the lowest energy that is counted, as in the 2s bands of N, O and F, is left out, so its count can be short.", "Energies are from the valence-band top, and states are counted down to −12 eV, or −17 for Cs 5p, In 5s and Sn 5s. A shell may have gaps between its marks, so its centre is a mean and needn't be a level. Weight in a distant band can pull a mark far out, and the centre too.", "The shares of the highest filled and the lowest empty state are means over any states that are degenerate with them. Those within 0.3 eV can differ, since a flatter band nearby can outweigh that state.", "The rest of the states lies in shells that aren't named, such as most elements' outer s, or in no orbital, as between the atoms. Most metals' empty p shells aren't projected on, so their neighbours' counts and shares take in part of that weight.", "The empty d shell of Cs isn't projected on, so the other atoms' shares take in part of that weight.", "These states are calculated without spin–orbit coupling, which would split Cs 5p, In 5p and Sn 5p.", "The remaining notes are on the crystal's structure and ground state.", "The gap of a halide in r²SCAN is typically 25 to 35% too narrow, by our tests."], "structure": {"cell": {"a": 4.983, "b": 5.34, "c": 8.565, "alpha": 82.55, "beta": 87.74, "gamma": 88.52}, "sites": [["Cs", "1a", 0, 0, 0], ["In", "1b", 0, 0, 0.5], ["Sn", "2i", 0.4794, 0.4807, 0.7302], ["F", "2i", 0.1923, 0.8027, 0.334], ["F", "2i", 0.2547, 0.8606, 0.6799], ["F", "2i", 0.2689, 0.305, 0.4411], ["F", "2i", 0.2715, 0.4127, 0.1109]], "relaxed_in": "r²SCAN", "starting_structure": "a calculated one from the Alexandria database"}, "values": {"filled_shells": {"Cs 5p": {"electrons_per_atom": 5.9, "centre_eV": -6.49, "lower_mark_eV": -6.7, "upper_mark_eV": -5.1}, "In 5s": {"electrons_per_atom": 0.4, "centre_eV": -6.4, "lower_mark_eV": -7.4, "upper_mark_eV": -3.5}, "In 5p": {"electrons_per_atom": 0.6, "centre_eV": -4.59, "lower_mark_eV": -6.1, "upper_mark_eV": -1.7}, "Sn 5s": {"electrons_per_atom": 1.7, "centre_eV": -2.89, "lower_mark_eV": -7.1, "upper_mark_eV": -0.1}, "Sn 5p": {"electrons_per_atom": 0.9, "centre_eV": -3.14, "lower_mark_eV": -5.7, "upper_mark_eV": -0.2}, "F 2p": {"electrons_per_atom": 5.6, "centre_eV": -3.63, "lower_mark_eV": -5.7, "upper_mark_eV": -2.6}}, "shares_within_0.3_eV_of_the_valence_band_top_percent": {"Sn 5s": 47, "F 2p": 34, "Sn 5p": 15, "In 5p": 1, "the rest": 3}, "shares_within_0.3_eV_of_the_conduction_band_bottom_percent": {"Sn 5p": 41, "In 5s": 29, "F 2p": 11, "Sn 5s": 1, "the rest": 17}, "shares_of_the_highest_filled_state_percent": {"Sn 5s": 47, "F 2p": 34, "Sn 5p": 17, "the rest": 2}, "shares_of_the_lowest_empty_state_percent": {"Sn 5p": 35, "In 5s": 26, "F 2p": 11, "Sn 5s": 2, "the rest": 26}}, "ground_state": {"method": "r²SCAN", "program": "our DFT code", "energy_above_hull_meV_per_atom": 41, "magnetic_order": "none"}, "notes_on_the_results": {"notes": ["The highest energy at which Cs 5p holds most of the states is −6.26 eV, with no empty range between that and the next filled states."]}, "run_times": {"this_property": ["Our DFT code, r²SCAN single point with density of states (12 atoms, 75 k-points, 847-point k-mesh for the density of states): 58 s on 16 vCPUs (Intel Xeon)."]}}